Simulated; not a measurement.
{"formula": "Ba2SrReO6", "space_group": "R-3", "property": "magnetic ground state among collinear orders", "method": {"name": "r²SCAN", "program": "dft", "known_error": "On insulators without a U in our tests, it told rightly whether a magnet has a net moment or is an antiferromagnet in 124 of 135, missed measured ordered moments by 0.4 μB on average, and gave an order to 9 of 22 that really have none. Its competing phases and elements may have used any of our builds. Put on one zero, their energies agreed within 0.13 meV per atom in nine of ten, but about one magnetic run in fifty ended in another state."}, "notes": ["The moments are spins alone, and a site's is that within a sphere whose radius is about 0.4 of its atom's shortest bond. That holds only a third to three quarters of a 4d or 5d ion's spin.", "The values with spin–orbit coupling rest on a further run, with no atom moved and the spins started along c. All the others leave it out.", "The ground state's two gaps alone don't show whether spin–orbit coupling has inverted the bands.", "The magnetic orders were compared without spin–orbit coupling, which is strong on Re, and can change which is lowest."], "caution": "Some of these results are doubtful; see the notes after them.", "structure": {"cell": {"a": 6.116, "c": 14.531}, "sites": [["Ba", "6c", 0, 0, 0.2523], ["Sr", "3a", 0, 0, 0], ["Re", "3b", 0, 0, 0.5], ["O", "18f", 0.0415, 0.4635, 0.2414]], "relaxed_in": "r²SCAN", "starting_structure": "a calculated one, made by putting other elements into a structure from the Materials Project or the Crystallography Open Database and relaxing it with the learned potential PET-OMat"}, "values": {"magnetic_order": "ferromagnetic", "kind_of_order_is_decided_in_this_method": true, "net_moment_μB_per_formula_unit": 1.0, "magnetisation_T": 0.074, "site_moments_μB": {"Re": 0.44}, "with_spin_orbit": {"sizes_of_spin_moments_μB": {"Re": 0.4}, "net_spin_moment_μB_per_formula_unit": 0.92}, "without_it_on_the_same_k_points": {"sizes_of_spin_moments_μB": {"Re": 0.44}, "net_spin_moment_μB_per_formula_unit": 1.0}, "list_of_orders": [{"order": "parallel spins", "energy_meV_per_magnetic_atom": 0}, {"order": "spins opposed in half of the Re–Re pairs at 6.00 Å, half at 6.08 Å and none at 6.14 Å", "energy_meV_per_magnetic_atom": 5.0}, {"order": "spins opposed in none of the Re–Re pairs at 6.00 Å, all at 6.08 Å and all at 6.14 Å", "energy_meV_per_magnetic_atom": 5.9}, {"order": "spins opposed in half of the Re–Re pairs at 6.00 Å, half at 6.08 Å and all at 6.14 Å", "energy_meV_per_magnetic_atom": 8.6}, {"order": "spins opposed in all of the Re–Re pairs at 6.00 Å, none at 6.08 Å and all at 6.14 Å", "energy_meV_per_magnetic_atom": 11.2}]}, "ground_state": {"method": "r²SCAN", "program": "dft", "energy_above_hull_meV_per_atom": 0}, "notes_on_the_results": {"notes": ["By their coarse meshes of k-points, the list's energies can be several meV off.", "The crystal's relaxation began in space group C2/m with 10 atoms in the primitive cell, and didn't keep that symmetry, though it ended within 0.03 Å of some that it had lacked.", "This is the lowest state found from eight collinear starts. The list's distances and energies, per Re, are from rougher runs with fewer k-points, on the structure to which parallel spins first relaxed. With the two compared states relaxed and with the full k-points, the best other state (spins opposed in half of the pairs at 6.00 Å, half at 6.08 Å and all at 6.14 Å) lies 17.2 meV per Re higher. The list leaves out further states, from +17.7 up.", "Parallel spins gain 18.7 meV per Re by a distortion that changes the crystal's symmetry, to which an opposed order led.", "Another order, which lay 5.0 meV per Re above parallel spins in the rougher runs, has no final run on this state's structure. So their lead may be smaller.", "Without a U, the gap in r²SCAN of a compound with moments on an open d shell can be several times too narrow."]}}